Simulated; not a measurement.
{"material": "amorphous SiO₂/largely crystalline HfO₂ with an oxide layer of 75% Li and 25% Pr", "family": "dipole layers between amorphous silica and largely crystalline hafnia", "design": {"dopant": "Pr", "codopant": "Li", "share": 75}, "added_cations_1e14_per_cm2": {"Li": 5.44, "Pr": 1.81}, "method": "Learned potentials made this structure. NEP89 quenched the two films, and PET-MAD relaxed them, and then, with every mass set to 25 u, melted the middle of the stack at 5000 K, held it at 3200 K for 4.5 ps, cooled it to 1400 K in 9 ps and then to 100 K, and relaxed it. r²SCAN in our DFT code at 500 eV (PAW, Γ point, dipole correction) then relaxed it for up to 12 steps, towards 0.12 eV/Å. Atoms tagged 0 stayed where the potentials put them, and those tagged 2 moved as one body. The undoped stacks' and crystalline oxides' values were calculated beforehand in our DFT code, with the same PAW files. A threshold shift is the vacuum step of a blank, which is the same stack with a layer of HfO₂, less this stack's. The learned potential is poor for open 4f shells, so it melted La in place of Pr, and only the DFT relaxation tells the two apart. There Pr is trivalent, with its 4f electrons held in the core, so their levels are left out of the gap.", "check_against_measurements": "This method missed its check: for six elements, differences between mean shifts were 0.32 V off, where 0.25 was allowed and predicting no change gives 0.44. That supports a large change's direction, and not its size. The other quantities are unchecked. No measured shift was compared for Li. No measured shift was compared for Pr.", "limits": "There is no silicon channel, gate metal or fixed charge, and the layer was put at the interface by hand. The potentials have no explicit long-range electrostatics. PET-MAD's energies favour large dipoles more than r²SCAN's do, so it probably exaggerates differences between layers. The slab's free faces can set its gap. The melt's height is fixed by an assumed volume for each oxide, which the added thickness mostly repeats.", "note": "This is one small glass. Its step scatters from glass to glass by 0.6 to 1.2 V, depending on the layer, so only the mean of many is a prediction. A state's shares are as our DFT code divides it among the atoms, and another division would give other shares.", "caution": "Some of these results are doubtful; see the notes after them.", "zero_of_the_shifts": "The blank only adds HfO₂ to HfO₂, which should shift nothing, yet its vacuum step lies 0.26 ± 0.05 V from that of the stack with no layer, for an unknown cause. So the zero of these shifts is unsure by about that much, and those from the blank were mostly more negative than the measured ones.", "threshold_shift_of_all_cells_V": {"mean": -0.906, "standard_error": 0.068, "cells": 128, "mean_from_the_stack_with_no_layer": -0.641}, "r2SCAN": {"vacuum_step_hafnia_less_silica_eV": -0.061, "slab_gap_eV": 4.1, "highest_filled_state_shares": {"O": 0.95, "Si": 0.0, "Hf": 0.04, "Li": 0.0, "Pr": 0.0}, "lowest_empty_state_shares": {"O": 0.57, "Si": 0.11, "Hf": 0.06, "Li": 0.06, "Pr": 0.2}, "threshold_shift_V": -1.793, "largest_force_left_eV_per_angstrom": 0.639, "dopants": {"Li": {"effective_coordination_number": 2.92, "oxygen_bond_angstrom": 1.953, "share_of_its_oxygens_on_Si": 0.75, "share_of_its_oxygens_on_Hf": 0.31}, "Pr": {"effective_coordination_number": 4.19, "oxygen_bond_angstrom": 2.348, "share_of_its_oxygens_on_Si": 0.67, "share_of_its_oxygens_on_Hf": 0.33}}, "Si_O_Si_bridges": 40, "oxygens_on_one_Si": 16, "O_O_bonds": 0}, "structure_from_the_learned_potentials": {"cell_angstrom": [10.5, 10.5, 28.0], "elements": "O O O O O O O O O O Si O O Si O Si O Si Si Si O O Si O Si Si O O O O O O O O O Si Si Si Si O O O O Si Si Si Si O O O O O O Si O Si Si Si O Si Si O O O Si O O O O O O O Hf O O Hf O O O Hf Hf O Hf O Hf Hf Hf Hf O Hf O O Hf O O O Hf Hf Hf O O O O O O O O O O O O Hf Hf O Hf Hf O O O Hf O O Hf O O O O O Hf O O O O O O Hf O O Hf O O O O Hf Li O Li Li O O O Pr Li Pr O O Li Li", "tags": "00000010100110011001011100111000000101111111001101010010101110101011111111121122221111221121212211222221111222121122121111112121212212212211222211111111111111", "positions_angstrom": [[5.554, 1.892, 6.229], [6.562, 4.452, 5.721], [10.26, 9.547, 7.667], [0.335, 1.472, 8.785], [4.855, 10.169, 7.594], [3.696, 0.195, 5.253], [8.15, 9.213, 11.895], [0.95, 10.071, 5.34], [1.891, 8.291, 11.963], [6.982, 8.707, 7.695], [5.445, 3.518, 6.523], [2.103, 5.647, 12.077], [4.39, 0.942, 11.516], [2.313, 3.588, 6.157], [0.058, 5.784, 7.932], [4.284, 6.35, 9.424], [0.327, 3.715, 12.644], [0.138, 5.9, 6.318], [1.889, 1.726, 8.389], [2.908, 7.011, 12.118], [4.656, 7.613, 8.499], [2.971, 5.598, 8.808], [7.115, 0.474, 15.747], [7.78, 4.041, 10.053], [2.177, 0.62, 5.713], [10.296, 10.442, 8.995], [7.914, 3.333, 15.157], [2.438, 4.302, 14.206], [9.262, 1.19, 12.243], [8.821, 9.131, 5.636], [3.919, 3.954, 6.065], [5.776, 3.847, 8.113], [0.394, 7.495, 5.968], [2.238, 0.575, 7.321], [6.264, 9.827, 5.453], [5.529, 10.294, 11.377], [7.304, 8.705, 6.081], [2.869, 1.572, 11.347], [1.292, 5.64, 9.085], [9.926, 7.512, 11.563], [8.868, 0.278, 9.77], [5.74, 5.632, 9.751], [1.226, 7.124, 9.735], [1.859, 4.161, 12.718], [7.601, 5.665, 6.163], [6.919, 4.729, 8.917], [8.378, 0.202, 11.371], [5.453, 9.12, 12.491], [7.612, 5.646, 7.786], [4.004, 6.978, 10.909], [9.173, 5.46, 5.717], [3.77, 7.332, 13.418], [2.057, 3.175, 7.704], [10.387, 9.056, 6.124], [0.58, 9.591, 10.12], [5.102, 0.3, 6.109], [4.588, 8.678, 13.86], [5.566, 8.991, 8.459], [0.874, 4.369, 9.925], [0.702, 8.144, 10.841], [6.483, 2.895, 14.438], [7.103, 7.134, 5.626], [6.432, 3.488, 12.96], [1.957, 2.213, 5.291], [8.607, 7.759, 12.516], [1.336, 4.87, 5.807], [5.646, 9.454, 9.997], [7.471, 6.658, 12.286], [2.882, 3.086, 11.925], [3.176, 4.04, 17.077], [2.741, 1.602, 9.724], [6.825, 0.781, 11.362], [6.846, 0.291, 18.658], [5.066, 9.764, 18.728], [1.266, 4.718, 18.687], [1.452, 7.308, 21.215], [5.401, 8.234, 15.109], [8.411, 1.981, 19.064], [8.452, 5.942, 22.69], [10.203, 4.643, 22.319], [4.955, 2.059, 21.218], [4.955, 5.939, 22.687], [10.238, 0.623, 18.638], [10.287, 7.25, 16.87], [1.801, 10.428, 13.97], [1.604, 8.292, 17.004], [6.701, 9.891, 22.317], [6.705, 4.646, 22.318], [10.27, 1.991, 17.174], [6.54, 5.854, 18.681], [6.701, 8.419, 20.925], [1.585, 1.693, 19.133], [1.452, 2.057, 21.219], [4.789, 4.616, 18.922], [1.451, 8.748, 22.74], [8.45, 0.69, 22.694], [3.132, 2.954, 15.43], [10.27, 6.051, 18.551], [10.2, 9.893, 22.318], [3.203, 3.168, 20.933], [10.203, 3.169, 20.931], [8.449, 8.748, 22.737], [4.956, 3.499, 22.744], [3.652, 9.968, 14.047], [1.25, 9.851, 18.231], [6.847, 1.63, 16.993], [5.04, 1.791, 19.12], [4.949, 0.69, 22.689], [10.203, 8.418, 20.928], [3.202, 8.42, 20.927], [6.589, 6.856, 16.948], [8.452, 7.307, 21.212], [3.239, 0.392, 18.478], [8.974, 7.862, 14.081], [4.952, 7.307, 21.213], [3.204, 4.643, 22.32], [3.328, 9.468, 16.945], [1.453, 5.938, 22.688], [8.392, 6.708, 19.107], [5.085, 3.115, 17.643], [3.722, 1.6, 16.958], [6.556, 9.771, 16.681], [3.032, 5.646, 18.547], [5.183, 3.33, 15.377], [8.453, 3.5, 22.744], [1.488, 7.22, 18.999], [10.2, 5.89, 20.732], [1.782, 1.605, 14.871], [8.453, 2.056, 21.219], [8.608, 9.926, 18.582], [1.452, 3.497, 22.747], [3.195, 0.641, 20.733], [6.891, 4.123, 17.704], [3.202, 5.892, 20.733], [10.198, 0.641, 20.734], [5.003, 8.323, 17.161], [4.952, 8.747, 22.741], [6.7, 0.641, 20.733], [8.554, 2.973, 17.165], [4.946, 7.138, 19.003], [1.449, 0.688, 22.692], [6.704, 5.891, 20.73], [6.705, 3.17, 20.93], [3.201, 9.894, 22.318], [5.844, 2.429, 11.644], [9.387, 4.781, 17.195], [7.048, 4.912, 11.898], [9.195, 1.723, 14.117], [1.758, 0.695, 12.066], [3.196, 6.949, 16.984], [8.649, 0.363, 15.355], [9.812, 3.049, 10.772], [1.271, 3.071, 17.935], [8.333, 6.281, 15.641], [0.981, 9.146, 15.224], [6.363, 1.219, 14.478], [5.93, 7.393, 11.544], [9.584, 9.248, 15.238]]}, "structure_after_r2SCAN": {"cell_angstrom": [10.5, 10.5, 28.0], "elements": "O O O O O O O O O O Si O O Si O Si O Si Si Si O O Si O Si Si O O O O O O O O O Si Si Si Si O O O O Si Si Si Si O O O O O O Si O Si Si Si O Si Si O O O Si O O O O O O O Hf O O Hf O O O Hf Hf O Hf O Hf Hf Hf Hf O Hf O O Hf O O O Hf Hf Hf O O O O O O O O O O O O Hf Hf O Hf Hf O O O Hf O O Hf O O O O O Hf O O O O O O Hf O O Hf O O O O Hf Li O Li Li O O O Pr Li Pr O O Li Li", "tags": "00000010100110011001011100111000000101111111001101010010101110101011111111121122221111221121212211222221111222121122121111112121212212212211222211111111111111", "positions_angstrom": [[5.554, 1.892, 6.229], [6.562, 4.452, 5.721], [10.26, 9.547, 7.667], [0.335, 1.472, 8.785], [4.855, 10.169, 7.594], [3.696, 0.195, 5.253], [8.622, 9.463, 12.136], [0.95, 10.071, 5.34], [2.048, 8.384, 11.868], [6.982, 8.707, 7.695], [5.445, 3.518, 6.523], [2.271, 5.799, 12.213], [4.608, 1.061, 11.383], [2.313, 3.588, 6.157], [0.058, 5.784, 7.932], [4.315, 6.365, 9.47], [0.886, 3.688, 13.105], [0.138, 5.9, 6.318], [1.889, 1.726, 8.389], [3.082, 7.178, 12.188], [4.656, 7.613, 8.499], [3.02, 5.556, 8.891], [7.971, 0.684, 15.584], [7.742, 4.005, 10.051], [2.177, 0.62, 5.713], [10.296, 10.442, 8.995], [8.832, 3.54, 15.002], [3.358, 4.489, 14.063], [9.525, 1.518, 11.967], [8.821, 9.131, 5.636], [3.919, 3.954, 6.065], [5.776, 3.847, 8.113], [0.394, 7.495, 5.968], [2.238, 0.575, 7.321], [6.264, 9.827, 5.453], [5.73, 10.414, 11.311], [7.304, 8.705, 6.081], [3.076, 1.68, 11.306], [1.317, 5.709, 9.091], [10.09, 7.544, 11.385], [8.875, 0.099, 9.758], [5.785, 5.65, 9.772], [1.378, 7.259, 9.57], [2.371, 4.259, 12.811], [7.601, 5.665, 6.163], [6.919, 4.729, 8.917], [8.638, 0.344, 11.366], [5.736, 9.219, 12.401], [7.612, 5.646, 7.786], [4.16, 7.027, 10.963], [9.173, 5.46, 5.717], [3.937, 7.641, 13.461], [2.057, 3.175, 7.704], [10.387, 9.056, 6.124], [0.738, 9.7, 10.084], [5.102, 0.3, 6.109], [4.998, 8.84, 13.844], [5.566, 8.991, 8.459], [0.805, 4.578, 10.073], [0.884, 8.234, 10.738], [7.389, 3.119, 14.307], [7.103, 7.134, 5.626], [7.312, 3.684, 12.797], [1.957, 2.213, 5.291], [8.893, 7.888, 12.461], [1.336, 4.87, 5.807], [5.782, 9.486, 9.97], [7.658, 6.931, 12.108], [3.177, 3.241, 11.769], [4.245, 4.387, 16.968], [2.766, 1.61, 9.718], [7.058, 0.838, 11.36], [7.694, 0.505, 18.57], [5.958, 9.984, 18.612], [2.307, 4.882, 18.659], [2.401, 7.54, 21.135], [5.967, 8.32, 14.962], [9.34, 2.222, 18.97], [9.401, 6.175, 22.611], [11.151, 4.875, 22.24], [5.904, 2.291, 21.138], [5.904, 6.172, 22.608], [11.127, 0.778, 18.577], [11.229, 7.319, 16.822], [2.436, 10.772, 14.185], [2.459, 8.496, 17.014], [7.649, 10.124, 22.237], [7.654, 4.879, 22.238], [11.151, 2.045, 17.045], [7.463, 6.104, 18.6], [7.65, 8.652, 20.846], [2.501, 1.917, 19.032], [2.4, 2.29, 21.14], [5.791, 4.822, 18.885], [2.4, 8.98, 22.66], [9.399, 0.922, 22.615], [4.098, 3.263, 15.382], [11.257, 6.158, 18.515], [11.149, 10.126, 22.238], [4.152, 3.401, 20.854], [11.152, 3.402, 20.852], [9.398, 8.981, 22.658], [5.905, 3.732, 22.665], [4.263, 10.246, 14.107], [2.151, 10.015, 18.28], [7.765, 1.825, 16.872], [6.041, 2.03, 19.028], [5.898, 0.922, 22.61], [11.151, 8.651, 20.848], [4.151, 8.653, 20.848], [7.456, 7.134, 16.879], [9.401, 7.54, 21.133], [4.132, 0.647, 18.387], [9.444, 7.783, 13.964], [5.9, 7.54, 21.134], [4.152, 4.875, 22.24], [4.154, 9.733, 16.869], [2.402, 6.171, 22.609], [9.352, 6.843, 18.978], [6.073, 3.374, 17.557], [4.674, 1.892, 16.896], [7.361, 9.98, 16.462], [4.025, 5.873, 18.496], [6.13, 3.611, 15.243], [9.402, 3.732, 22.665], [2.411, 7.409, 18.939], [11.148, 6.123, 20.653], [2.642, 1.972, 15.008], [9.401, 2.289, 21.14], [9.466, 10.149, 18.454], [2.401, 3.729, 22.668], [4.144, 0.874, 20.654], [7.883, 4.432, 17.501], [4.151, 6.124, 20.654], [11.147, 0.873, 20.655], [5.849, 8.529, 17.03], [5.901, 8.98, 22.661], [7.648, 0.874, 20.654], [9.498, 3.097, 17.071], [5.85, 7.363, 18.931], [2.398, 0.921, 22.612], [7.653, 6.124, 20.65], [7.654, 3.402, 20.851], [4.15, 10.127, 22.238], [6.601, 2.685, 11.365], [10.477, 4.801, 17.192], [6.961, 5.27, 11.815], [10.096, 2.043, 13.964], [2.112, 0.846, 12.271], [4.086, 7.205, 16.94], [9.499, 0.566, 15.151], [9.74, 3.75, 11.419], [2.045, 3.269, 17.848], [9.272, 6.353, 15.765], [1.636, 9.403, 15.323], [7.205, 1.466, 14.352], [6.147, 7.674, 11.316], [10.24, 9.337, 15.024]]}, "notes_on_the_results": {"known_limit": "Where our DFT code holds a lanthanide's 4f shell in the core, it uses pslibrary's PAW files with an added f projector. That projector was set by agreement with VASP, so a repeat in VASP isn't wholly independent. "}, "run_times": ["melt and quench of 2 cells with the learned potential PET-MAD, 64 runs (158 atoms): 2,025 to 6,160 s each on 4 vCPUs (AMD EPYC, Intel Xeon).", "r²SCAN relaxation in our DFT code, 128 runs (158 atoms): 114 to 981 s each on 16 vCPUs (AMD EPYC, Intel Xeon).", "HSE06 single point in our DFT code, 4 runs (158 atoms): 711 to 928 s each on 16 vCPUs (Intel Xeon)."]}